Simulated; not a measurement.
{"kind": "a ferroelectric domain wall in a random alloy", "material": "Al₀.₅₀₀Ga₀.₅₀₀N", "phase": "wurtzite (P6₃mc), whose non-polar parent has flat hexagonal layers. That phase is assumed, and needn't be the stable one, nor switch in practice", "condition": "on its own relaxed lattice", "wall": "180° wall on (11-20), the armchair inversion boundary", "method": "Plane-wave PAW DFT at 0 K, with no applied field and no zero-point energy, in the DFT code, whose builds are named with the runs below. The main method is r²SCAN+rVV10, on whose forces the structures were relaxed. The periodic cell has 240 sites and two walls, and is 24 Å long. It holds one random arrangement (number 1), with the guests spread evenly over the planes, and its lattice is the single domain's, relaxed in the host's shape. The wall's energy is the mean of four walls, from two cells in which the domains have changed places, so that the alloy's local preference for either domain cancels. One wall was then put at four places, 1.6 Å apart, which climbing elastic bands join, with the wall held flat, so that all the rows of atoms in one plane reverse together. A wall that moves row by row meets lower barriers. The learned potential PET-MAD proposed starts and steps. It relaxed 6 shaken copies of each single domain, 11 of each place of the wall and several starting paths for each band, and DFT tried the lowest. A copy of a single domain in which a row had reversed wasn't counted, though in a rich alloy one can be lower. The values in r²SCAN, PBEsol, LDA and HSE06 are single points on the main method's structures, stretched as each one's lattice of the pure host is, which tend to agree better than separate relaxations would. In a rich alloy the pure host's stretch leaves the other methods under stress. The DFT code's energies are on a shifted 2×2×1 k-mesh, at a cutoff of 540 eV (510 in HSE06). Its search for lower electronic states was on for each of those points, which were closed shells, without spin.", "numerical_checks": "One arrangement in a small cell is only a sample. Along one series of AlScN the wall's energy strayed from a smooth trend by up to about 20%. Barriers hold only for the cell that is named, since in AlN eight lone defects' effects on one changed by 100% of their mean size, on average, in a cell of twice the area.", "series": ["The 180° wall on (11-20), the armchair inversion boundary, in AlN alloyed with Ga, in arrangement 1, changing the share of its Al that is replaced", "The 180° wall on (11-20), the armchair inversion boundary, in AlN with about 50% of its Al replaced, in arrangement 1, changing the guests"], "lab_check": "No measured barrier or binding energy was found, nor any directly measured wall energy, so those are unchecked. The main method met five of six marks on walls' structure and gap, which were set beforehand. At GaN's (10-10) wall one domain's Ga layers lie 7.5 pm along c from the other's N layers, against a measured 8 ± 1 (7% less), and the wall expands by 4.7 pm, against 0 ± 4, which is the miss (1.7% of the planes' spacing; Labat et al., doi:10.1021/acsnano.5b03857). That plane is lower than (11-20), as is seen. The gap there is unchanged within 0.4%, where luminescence suggests a fall of 0.55% (arXiv:1607.04036). That met its mark only barely, so small changes of a gap shouldn't be trusted. In GaN with 31% Sc, the steps between facing columns are 2% larger for the metals, and 15% smaller for N, than those imaged in a film that its authors modelled at that share (arXiv:2312.08645).", "wall_energy_mJ_per_m2": {"r²SCAN+rVV10": 355, "r²SCAN": 337, "PBEsol": 338, "LDA": 360, "HSE06": 335}, "mean_barrier_of_the_three_steps_in_both_directions_mJ_per_m2": {"r²SCAN+rVV10": 330, "r²SCAN": 330, "PBEsol": 305, "LDA": 321, "HSE06": 330}, "agreement": "The methods agree on the sign of the wall's energy, and span 7% of the largest value. The methods agree on the sign of the mean barrier to one step of the wall, and span 8% of the largest value.", "frame": "The wall lies in the xy plane, with the domain A above it and B below, and a step moves it upwards, so that B grows. From the non-polar parent, A's cations are shifted against its anions towards +x, and B's towards −x, and at a 90° wall both towards +z as well. A row is a line of atoms along x.", "steps": [{"band": 1, "cations_in_the_rows_that_reverse": {"Al": 4, "Ga": 4}, "barrier_upwards_and_downwards_eV": {"r²SCAN+rVV10": [2.23, 2.25], "r²SCAN": [2.236, 2.256], "PBEsol": [2.082, 2.104], "LDA": [2.162, 2.185], "HSE06": [2.233, 2.252]}}, {"band": 2, "cations_in_the_rows_that_reverse": {"Ga": 4, "Al": 4}, "barrier_upwards_and_downwards_eV": {"r²SCAN+rVV10": [2.295, 2.25], "r²SCAN": [2.302, 2.257], "PBEsol": [2.125, 2.083], "LDA": [2.205, 2.163], "HSE06": [2.293, 2.248]}}, {"band": 3, "cations_in_the_rows_that_reverse": {"Al": 4, "Ga": 4}, "barrier_upwards_and_downwards_eV": {"r²SCAN+rVV10": [2.302, 2.329], "r²SCAN": [2.31, 2.338], "PBEsol": [2.13, 2.155], "LDA": [2.211, 2.236], "HSE06": [2.299, 2.326]}}], "in_r²SCAN+rVV10": {"lattice_Å": {"a": 3.138, "c": 5.083}, "shift_between_the_domains_as_a_share_of_the_pure_host's": 1.05, "wall's_area_in_the_cell_Å2": 110.5, "pure_host's_wall_energy_mJ_per_m2": 299, "bonds_and_charges": {"about": "An ion's neighbours are the counter-ions within 1.27 times the mean of its three shortest bonds.", "in_a_single_domain": {"Al": {"ions_by_number_of_neighbours": {"4": 60}, "shortest_mean_longest_bond_Å": [1.874, 1.891, 1.913], "least_and_most_Bader_charge": [2.5, 2.5]}, "N": {"least_and_most_Bader_charge": [-2.49, -1.68]}, "Ga": {"ions_by_number_of_neighbours": {"4": 60}, "shortest_mean_longest_bond_Å": [1.925, 1.943, 1.962], "least_and_most_Bader_charge": [1.66, 1.67]}}, "within_2.9_Å_of_the_walls": {"Al": {"ions_by_number_of_neighbours": {"4": 32}, "shortest_mean_longest_bond_Å": [1.851, 1.884, 1.921], "least_and_most_Bader_charge": [2.5, 2.5]}, "N": {"least_and_most_Bader_charge": [-2.49, -1.68]}, "Ga": {"ions_by_number_of_neighbours": {"4": 32}, "shortest_mean_longest_bond_Å": [1.893, 1.937, 1.998], "least_and_most_Bader_charge": [1.66, 1.68]}}}}, "gap_on_the_k-mesh,_which_misses_Γ,_in_a_single_domain_and_with_the_walls_eV": {"r²SCAN+rVV10": [4.2, 4.17], "HSE06": [5.06, 5.02]}, "structure_in_r²SCAN+rVV10": {"about": "The atoms within 2.9 Å of the plane where the domains were joined, in Å.", "cell": [[10.165, 0.0, 0.0], [0.0, 10.872, 0.0], [-0.001, 2.718, 23.631]], "atoms": ["Ga -0.291 4.442 -2.379", "Al 2.252 6.243 -2.363", "N 0.365 6.266 -2.414", "N 2.841 4.457 -2.336", "Ga -0.298 9.902 -2.384", "Al 2.248 0.834 -2.360", "N 0.352 0.864 -2.381", "N 2.863 9.932 -2.394", "Ga 4.788 4.450 -2.364", "Al 7.335 6.256 -2.367", "N 5.450 6.273 -2.329", "N 7.930 4.472 -2.348", "Ga 4.805 9.889 -2.382", "Al 7.353 0.829 -2.382", "N 5.468 0.837 -2.410", "N 7.918 9.902 -2.410", "Al -0.264 1.754 -0.840", "Al 2.268 3.510 -0.816", "N 0.363 3.499 -0.837", "N 2.826 1.733 -0.817", "Ga -0.266 7.176 -0.840", "Ga 2.301 8.942 -0.844", "N 0.323 8.974 -0.832", "N 2.880 7.120 -0.837", "Ga 4.816 1.735 -0.839", "Al 7.358 3.521 -0.832", "N 5.455 3.520 -0.822", "N 7.986 1.767 -0.882", "Al 4.795 7.178 -0.822", "Ga 7.339 8.939 -0.844", "N 5.349 8.948 -0.790", "N 7.920 7.125 -0.821", "Ga 0.418 9.919 0.845", "Al 2.957 0.814 0.831", "N -0.146 0.867 0.822", "N 2.391 9.923 0.824", "Ga 0.424 4.464 0.841", "Al 2.974 6.220 0.823", "N -0.207 6.259 0.870", "N 2.421 4.441 0.825", "Al 5.487 9.889 0.839", "Ga 8.037 0.817 0.823", "N 4.862 0.764 0.841", "N 7.395 9.902 0.832", "Ga 5.498 4.481 0.857", "Al 8.050 6.228 0.831", "N 4.883 6.291 0.838", "N 7.487 4.461 0.796", "Al 0.443 7.163 2.367", "Ga 3.000 8.969 2.371", "N -0.182 8.934 2.383", "N 2.329 7.144 2.330", "Al 0.452 1.719 2.379", "Al 2.972 3.517 2.364", "N -0.161 3.487 2.384", "N 2.356 1.724 2.374", "Al 5.521 7.166 2.364", "Ga 8.041 8.968 2.383", "N 4.954 8.966 2.392", "N 7.402 7.139 2.336", "Ga 5.500 1.713 2.388", "Ga 8.065 3.531 2.375", "N 4.862 3.541 2.415", "N 7.437 1.704 2.419"]}, "run_times": ["r²SCAN+rVV10 relaxation of the unit cell, with starts or steps proposed by the learned potential PET-MAD, and its Berry phases (4 atoms): 26 s on 8 vCPUs (AMD EPYC).", "r²SCAN+rVV10 relaxations and elastic bands of a clean wall in the DFT code, with starts or steps proposed by the learned potential PET-MAD (60 atoms): 322 s on 8 vCPUs (AMD EPYC).", "r²SCAN+rVV10 single points, with a search for lower electronic states (60 atoms): 61 s on 8 vCPUs (AMD EPYC).", "r²SCAN+rVV10 relaxations of the alloy's two single domains, in the DFT code, with starts or steps proposed by the learned potential PET-MAD (240 atoms): 461 s on 16 vCPUs (AMD EPYC).", "r²SCAN+rVV10 relaxations of the alloy with the wall at one place, in the DFT code, with starts or steps proposed by the learned potential PET-MAD, 5 runs (240 atoms): 362 to 396 s each on 16 vCPUs (AMD EPYC).", "r²SCAN+rVV10 elastic bands of one step of the wall, in the DFT code, with starts or steps proposed by the learned potential PET-MAD, 3 runs (240 atoms): 1,171 to 1,805 s each on 16 vCPUs (AMD EPYC).", "r²SCAN+rVV10 single points, with a search for lower electronic states (240 atoms): 922 s on 16 vCPUs (Intel Xeon).", "r²SCAN relaxation of the unit cell, with starts or steps proposed by the learned potential PET-MAD, and its Berry phases (4 atoms): 22 s on 8 vCPUs (AMD EPYC).", "r²SCAN single points, with a search for lower electronic states (240 atoms): 598 s on 16 vCPUs (AMD EPYC).", "PBEsol relaxation of the unit cell, with starts or steps proposed by the learned potential PET-MAD, and its Berry phases (4 atoms): 20 s on 8 vCPUs (AMD EPYC).", "PBEsol single points, with a search for lower electronic states (240 atoms): 604 s on 16 vCPUs (AMD EPYC).", "LDA relaxation of the unit cell, with starts or steps proposed by the learned potential PET-MAD, and its Berry phases (4 atoms): 17 s on 8 vCPUs (AMD EPYC).", "LDA single points, with a search for lower electronic states (240 atoms): 539 s on 16 vCPUs (AMD EPYC).", "HSE06 relaxation of the unit cell, with starts or steps proposed by the learned potential PET-MAD (4 atoms): 19 s on 8 vCPUs (AMD EPYC).", "HSE06 single points, with a search for lower electronic states (240 atoms): 182 s on one H200."]}